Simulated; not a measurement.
{"formula": "Ag2Zn3Ga8", "space_group": "Cmmm", "property": "optical response and colour of a metal", "method": {"name": "r²SCAN", "program": "dft", "known_error": "In our tests on 21 metals, its reflectance near 633 nm missed the measured one by 4 percentage points in the median, but by 19 to 28 in copper, TiN and AuAl₂, and in an earlier test by 38 in VN."}, "notes": ["The spectrum is that of independent particles, without local fields or spin–orbit coupling. The free electrons' damping isn't calculated, but taken as 0.1 eV. The transitions between bands are smeared by 0.1 eV, and their lifetimes, which would smooth peaks and dips, are left out.", "A reflectance is a flat surface's at normal incidence, and the colour is that of its mirror reflection in daylight. They and ε are means over polarisations. The film is free-standing and has that mean ε, and the sunlight is AM1.5G. The sphere is far smaller than the wavelength, and a value for a range is a mean over photon energy.", "The lowest plasmon is taken as the first energy at which ε₁ rises through zero with an ε₂ under 2, or under 5 if that zero is sharp. The strongest peak of energy loss can lie far higher. Over 8 eV ε₁ often grazes zero, so the plasmon can be many eV wide, and another zero could have counted. Its energy hasn't been tested against measurement."], "values": {"unscreened_plasma_energy_of_free_electrons_eV": 6.86, "least_unscreened_plasma_energy_over_polarisations_eV": 6.26, "polarisation_of_plasmon_and_onset": "along c", "lowest_plasmon_eV": 12.7, "interband_onset_eV": null, "reflectance_percent": {"450 nm": 79, "550 nm": 80, "633 nm": 82, "650 nm": 82}, "permittivity_at_633_nm": {"ε1": -33, "ε2": 26}, "interband_ε2": {"0.5 eV": 165, "0.75 eV": 95, "1 eV": 62, "1.25 eV": 45, "1.5 eV": 45, "2 eV": 24, "3 eV": 10, "5 eV": 2.9}, "plasmonic_quality_−ε1/ε2_at_633_nm": 1.3, "colour_CIELAB": {"L*": 92, "a*": 1, "b*": 1, "C*": 2}, "sunlight_absorbed_by_an_opaque_piece_percent": 18, "daylight_through_a_10_nm_film_percent": 14, "width_of_hyperbolic_range_eV": 0.0, "absorption_of_a_small_sphere_in_water_um2_per_um3": {"400 to 700 nm": 7.4, "700 to 1350 nm": 1.9}, "mean_interband_ε2_from_800_to_2500_nm": 74}, "structure": {"cell": {"a": 8.195, "b": 14.464, "c": 3.959}, "sites": [["Ag", "4i", 0, 0.2737, 0], ["Zn", "2a", 0, 0, 0], ["Zn", "4h", 0.2222, 0, 0.5], ["Ga", "4j", 0, 0.1455, 0.5], ["Ga", "4j", 0, 0.4037, 0.5], ["Ga", "8p", 0.2319, 0.1323, 0]], "relaxed_in": "r²SCAN", "starting_structure": "a calculated one from the Alexandria database"}, "ground_state": {"method": "r²SCAN", "program": "dft", "energy_above_hull_meV_per_atom": 108, "magnetic_order": "none"}, "notes_on_the_results": {"notes": ["The free electrons' plasma energy is 6.86 eV (6.7 along a, 6.3 along b and 7.5 along c). The plasmon is given for light polarised along c, where the crystal conducts best. With the transitions between bands, the lowest plasmon lies at 12.70 eV, where that polarisation's ε₁ rises through zero and ε₂, with the free electrons' part, is 0.59.", "For light polarised along c, the ε₂ of the transitions between bands is already over 1 at 0.3 eV, the lowest energy that is looked at, so no onset is given. A clear window, in which it stays under 1 just above the plasmon, is looked for only where the plasmon lies under 5 eV.", "At 633 nm, depending on the polarisation, it reflects 84% along a, 78% along b and 83% along c, a contrast of 6 points.", "The absorption of a small sphere of it in water has no strong, clear peak between 0.5 and 5 eV, but rises to 93 μm² per μm³ by 5 eV. The sphere's plasmon needs ε₁ near −3.5 and a small ε₂.", "The remaining notes are on the crystal's structure and ground state.", "The crystal's relaxation began in space group C2/m with 13 atoms in the primitive cell, and ended within 0.03 Å of the higher symmetry of space group Cmmm."]}, "run_times": {"this_property": ["r²SCAN single point with independent-particle optics (13 atoms, 256 k-points, 161 bands, k·p interpolation between the k-points): 81 s on 16 vCPUs (AMD EPYC)."]}}